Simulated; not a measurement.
{"material": "amorphous SiO₂/largely crystalline HfO₂ with an oxide layer of 50% Ba and 50% In, at 3.6×10¹⁴ cations/cm²", "family": "thinner and thicker dipole layers between amorphous silica and largely crystalline hafnia", "design": {"dopant": "Ba", "codopant": "In", "share": 50, "cations": 4}, "added_cations_1e14_per_cm2": {"Ba": 1.81, "In": 1.81}, "method": "Learned potentials made this structure. NEP89 quenched the two films, and PET-MAD relaxed them, and then, with every mass set to 25 u, melted the middle of the stack at 5000 K, held it at 3200 K for 4.5 ps, cooled it to 1400 K in 9 ps and then to 100 K, and relaxed it. r²SCAN at 500 eV (PAW, Γ point, dipole correction) then relaxed it for up to 12 steps, towards 0.12 eV/Å. Atoms tagged 0 stayed where the potentials put them, and those tagged 2 moved as one body. The undoped stacks' and crystalline oxides' values were calculated beforehand in the DFT code, with the same PAW files. A threshold shift is the vacuum step of a blank, which is the same stack with a layer of HfO₂, less this stack's. The blank's layer has as many cations as this one. What HSE06 adds to the blank is taken from a blank with eight. No cell was tested for whether bonds still join the silica to the hafnia.", "check_against_measurements": "At this dose the method failed its check. With La, Al and Y, mean shifts from the blank were 0.165 V off, where predicting no shift gives 0.166, though the three came out in the measured order. From the stack with no layer, which wasn't the check's zero, they were 0.05 V off. The measured values were interpolated or scaled from other doses, and the other elements and quantities are unchecked at this one. No measured shift was compared for Ba. No measured shift was compared for In.", "limits": "There is no silicon channel, gate metal or fixed charge, and the layer was put at the interface by hand. The potentials have no explicit long-range electrostatics. PET-MAD's energies favour large dipoles more than r²SCAN's do, so it probably exaggerates differences between layers. The slab's free faces can set its gap. The melt's height is fixed by an assumed volume for each oxide, which the added thickness mostly repeats.", "note": "This is one small glass. Its step scatters from glass to glass by 0.6 to 1.2 V, depending on the layer, so only the mean of many is a prediction. A state's shares are as the DFT code divides it among the atoms, and another division would give other shares.", "zero_of_the_shifts": "The blank only adds HfO₂ to HfO₂, which should shift nothing, yet its vacuum step lies 0.21 ± 0.05 V from that of the stack with no layer, for an unknown cause. So the zero of these shifts is unsure by about that much, and those from the blank were mostly more negative than the measured ones.", "threshold_shift_of_all_cells_V": {"mean": -0.468, "standard_error": 0.082, "cells": 128, "mean_from_the_stack_with_no_layer": -0.255}, "r2SCAN": {"vacuum_step_hafnia_less_silica_eV": -1.391, "slab_gap_eV": 3.018, "highest_filled_state_shares": {"Si": 0.04, "O": 0.93, "Hf": 0.01, "In": 0.0, "Ba": 0.02}, "lowest_empty_state_shares": {"Si": 0.03, "O": 0.5, "Hf": 0.05, "In": 0.41, "Ba": 0.01}, "threshold_shift_V": -0.548, "largest_force_left_eV_per_angstrom": 0.088, "dopants": {"Ba": {"effective_coordination_number": 6.38, "oxygen_bond_angstrom": 2.758, "share_of_its_oxygens_on_Si": 0.31, "share_of_its_oxygens_on_Hf": 0.77}, "In": {"effective_coordination_number": 4.84, "oxygen_bond_angstrom": 2.125, "share_of_its_oxygens_on_Si": 0.3, "share_of_its_oxygens_on_Hf": 0.7}}, "Si_O_Si_bridges": 45, "oxygens_on_one_Si": 6, "O_O_bonds": 0}, "structure_from_the_learned_potentials": {"cell_angstrom": [10.5, 10.5, 28.0], "elements": "Si O O Si O O O O O O O O O O Si O O O O Si O Si O Si O O O Si O O Si O Si Si O O O O O Si O O Si Si Si Si Si O O O O O O Si Si O O O Si Si Si Si O O O O O O Si Si O O O O O Hf O O Hf Hf O O O Hf Hf O Hf O Hf O O Hf O O O O O O O O O O Hf Hf O Hf O Hf Hf Hf O O Hf O O O O O O O O Hf O O O O O O Hf O O Hf O Hf Hf O Hf O Hf Hf Hf O O O O In O O O In Ba Ba O", "tags": "011000001100101101111111010100100110011011101011111001101100001100000110122221121212221222111222221221211121111121112211121121211222111122212122111111111", "positions_angstrom": [[5.218, 5.362, 7.975], [1.03, 5.793, 11.485], [9.013, 3.476, 9.317], [4.324, 3.213, 6.086], [1.137, 1.319, 5.902], [6.629, 0.207, 6.105], [0.399, 10.289, 8.056], [4.559, 6.758, 7.416], [0.67, 1.823, 9.84], [3.376, 0.335, 13.359], [2.836, 3.386, 5.445], [2.194, 7.564, 6.632], [0.787, 7.978, 9.865], [7.838, 1.337, 8.222], [2.086, 2.273, 9.25], [9.32, 6.044, 10.013], [4.456, 1.588, 6.215], [9.22, 9.418, 9.924], [5.133, 7.102, 11.62], [0.126, 1.695, 11.352], [5.659, 5.548, 9.5], [4.028, 10.181, 9.258], [3.052, 0.971, 9.361], [6.201, 3.071, 11.821], [0.028, 6.51, 5.484], [8.749, 9.712, 12.87], [10.154, 7.907, 7.637], [0.023, 6.843, 10.763], [5.563, 3.87, 5.21], [4.366, 4.037, 7.509], [1.736, 0.206, 13.501], [4.326, 9.26, 6.264], [7.028, 4.199, 5.912], [9.783, 4.842, 9.028], [9.647, 7.696, 11.849], [3.38, 8.829, 8.628], [7.637, 2.713, 6.12], [4.665, 9.648, 10.629], [5.45, 1.755, 12.443], [1.472, 2.885, 6.181], [3.284, 5.834, 10.356], [7.123, 8.621, 11.055], [5.575, 8.669, 11.536], [0.607, 7.782, 6.314], [1.968, 4.918, 10.415], [0.201, 0.11, 6.435], [8.646, 9.004, 11.414], [5.152, 4.343, 11.703], [1.293, 1.443, 14.44], [0.447, 2.971, 12.302], [5.505, 9.421, 12.959], [1.792, 2.91, 7.772], [9.182, 0.542, 6.124], [4.813, 5.694, 10.868], [8.156, 2.144, 9.66], [9.522, 5.233, 7.534], [6.746, 2.589, 10.347], [0.884, 0.421, 12.068], [10.381, 8.952, 8.87], [7.81, 1.194, 6.62], [5.103, 0.162, 6.657], [3.623, 8.076, 7.203], [0.911, 4.887, 9.179], [9.01, 1.468, 10.942], [5.194, 0.178, 8.264], [0.514, 9.245, 5.6], [6.644, 5.122, 7.207], [0.252, 3.848, 5.708], [9.777, 5.136, 5.946], [5.027, 0.482, 13.441], [2.6, 3.41, 10.327], [8.309, 4.967, 5.224], [0.051, 4.685, 19.17], [5.318, 8.486, 20.965], [5.32, 5.766, 20.78], [1.822, 7.021, 22.362], [1.821, 5.767, 20.78], [1.473, 2.326, 17.738], [8.768, 6.214, 18.712], [5.316, 1.766, 22.354], [5.156, 4.572, 17.077], [3.567, 0.472, 22.718], [3.506, 9.732, 19.144], [7.068, 9.603, 21.251], [0.069, 4.358, 21.268], [1.816, 3.241, 20.972], [3.471, 8.538, 17.168], [7.065, 2.913, 22.788], [8.815, 1.766, 22.356], [8.818, 3.244, 20.975], [7.368, 3.491, 15.459], [1.498, 3.436, 14.046], [5.959, 5.68, 14.348], [7.068, 8.167, 22.784], [1.812, 0.517, 20.767], [8.822, 5.772, 20.787], [8.815, 0.519, 20.768], [1.82, 8.488, 20.964], [7.125, 9.831, 19.154], [0.066, 2.912, 22.79], [5.317, 0.515, 20.766], [5.145, 9.504, 17.11], [3.568, 4.356, 21.261], [1.868, 0.496, 18.531], [1.261, 9.238, 14.04], [5.301, 5.867, 18.671], [3.57, 8.169, 22.783], [1.598, 6.08, 18.758], [4.092, 5.316, 15.016], [7.281, 3.443, 17.431], [1.992, 9.781, 16.989], [3.564, 4.532, 19.178], [5.319, 7.019, 22.363], [3.846, 1.634, 18.274], [3.508, 7.036, 18.529], [6.923, 6.976, 18.251], [7.065, 0.471, 22.723], [3.572, 5.724, 22.735], [3.882, 7.149, 15.763], [6.671, 1.645, 18.014], [7.442, 3.675, 12.718], [3.569, 9.604, 21.247], [6.984, 4.548, 19.152], [9.021, 2.3, 17.548], [7.069, 5.724, 22.741], [10.492, 7.193, 18.432], [8.819, 8.49, 20.973], [0.015, 10.289, 19.0], [7.746, 4.962, 14.246], [5.319, 3.24, 20.969], [0.076, 5.725, 22.744], [1.815, 1.766, 22.355], [8.731, 5.004, 17.169], [3.248, 3.368, 17.502], [5.35, 0.286, 18.633], [8.612, 10.075, 16.508], [0.07, 9.606, 21.249], [0.064, 0.471, 22.724], [8.821, 7.022, 22.369], [8.679, 0.363, 18.262], [7.068, 4.358, 21.266], [10.399, 3.889, 15.03], [3.566, 2.913, 22.784], [0.073, 8.168, 22.783], [1.845, 4.979, 17.143], [0.009, 3.749, 17.144], [8.747, 6.775, 14.43], [5.896, 0.595, 14.756], [3.249, 3.43, 15.486], [10.036, 8.247, 13.942], [8.57, 1.347, 14.555], [6.695, 8.544, 15.382], [2.715, 5.049, 13.65]]}, "structure_after_r2SCAN": {"cell_angstrom": [10.5, 10.5, 28.0], "elements": "Si O O Si O O O O O O O O O O Si O O O O Si O Si O Si O O O Si O O Si O Si Si O O O O O Si O O Si Si Si Si Si O O O O O O Si Si O O O Si Si Si Si O O O O O O Si Si O O O O O Hf O O Hf Hf O O O Hf Hf O Hf O Hf O O Hf O O O O O O O O O O Hf Hf O Hf O Hf Hf Hf O O Hf O O O O O O O O Hf O O O O O O Hf O O Hf O Hf Hf O Hf O Hf Hf Hf O O O O In O O O In Ba Ba O", "tags": "011000001100101101111111010100100110011011101011111001101100001100000110122221121212221222111222221221211121111121112211121121211222111122212122111111111", "positions_angstrom": [[5.218, 5.362, 7.975], [0.904, 5.813, 11.488], [8.793, 3.554, 9.357], [4.324, 3.213, 6.086], [1.137, 1.319, 5.902], [6.629, 0.207, 6.105], [0.399, 10.289, 8.056], [4.559, 6.758, 7.416], [0.528, 1.82, 9.745], [3.019, 0.283, 13.219], [2.836, 3.386, 5.445], [2.194, 7.564, 6.632], [0.753, 8.01, 9.907], [7.838, 1.337, 8.222], [1.988, 2.267, 9.259], [9.246, 6.119, 9.964], [4.456, 1.588, 6.215], [9.132, 9.371, 9.852], [4.964, 7.121, 11.578], [-0.092, 1.652, 11.222], [5.582, 5.536, 9.518], [3.982, 10.214, 9.228], [2.972, 0.972, 9.326], [5.99, 3.068, 11.839], [0.028, 6.51, 5.484], [8.532, 9.743, 12.77], [10.154, 7.907, 7.637], [-0.069, 6.885, 10.772], [5.563, 3.87, 5.21], [4.366, 4.037, 7.509], [1.378, 0.151, 13.381], [4.326, 9.26, 6.264], [7.028, 4.199, 5.912], [9.668, 4.853, 9.047], [9.51, 7.718, 11.837], [3.38, 8.829, 8.628], [7.637, 2.713, 6.12], [4.577, 9.72, 10.624], [5.236, 1.732, 12.461], [1.472, 2.885, 6.181], [3.147, 5.791, 10.314], [6.975, 8.614, 10.996], [5.438, 8.68, 11.503], [0.607, 7.782, 6.314], [1.834, 4.871, 10.475], [0.201, 0.11, 6.435], [8.506, 8.996, 11.329], [4.942, 4.34, 11.7], [0.856, 1.397, 14.278], [0.148, 2.955, 12.147], [5.288, 9.429, 12.93], [1.792, 2.91, 7.772], [9.182, 0.542, 6.124], [4.671, 5.693, 10.844], [7.976, 2.183, 9.645], [9.522, 5.233, 7.534], [6.56, 2.581, 10.363], [0.63, 0.362, 11.914], [10.381, 8.952, 8.87], [7.81, 1.194, 6.62], [5.103, 0.162, 6.657], [3.623, 8.076, 7.203], [0.78, 4.778, 9.244], [8.814, 1.419, 10.848], [5.194, 0.178, 8.264], [0.514, 9.245, 5.6], [6.644, 5.122, 7.207], [0.252, 3.848, 5.708], [9.777, 5.136, 5.946], [4.651, 0.452, 13.391], [2.466, 3.356, 10.402], [8.309, 4.967, 5.224], [-1.093, 4.564, 18.92], [4.207, 8.37, 20.728], [4.208, 5.652, 20.543], [0.71, 6.906, 22.125], [0.709, 5.652, 20.543], [0.401, 2.119, 17.432], [7.675, 6.041, 18.461], [4.205, 1.65, 22.116], [4.23, 4.412, 16.92], [2.455, 0.358, 22.481], [2.423, 9.556, 18.885], [5.956, 9.488, 21.013], [-1.043, 4.243, 21.031], [0.704, 3.126, 20.734], [2.444, 8.369, 16.897], [5.954, 2.798, 22.551], [7.704, 1.651, 22.119], [7.707, 3.129, 20.738], [6.466, 3.25, 15.295], [0.835, 3.398, 13.989], [5.516, 5.64, 14.452], [5.956, 8.052, 22.547], [0.7, 0.402, 20.53], [7.711, 5.657, 20.549], [7.704, 0.404, 20.53], [0.709, 8.373, 20.727], [6.014, 9.692, 18.921], [-1.046, 2.797, 22.552], [4.205, 0.4, 20.529], [4.052, 9.411, 16.822], [2.457, 4.24, 21.023], [0.781, 0.298, 18.281], [0.925, 9.181, 13.942], [4.238, 5.773, 18.447], [2.458, 8.054, 22.546], [0.505, 5.966, 18.523], [3.587, 5.123, 14.889], [6.173, 3.27, 17.204], [0.876, 9.522, 16.776], [2.505, 4.42, 18.944], [4.208, 6.904, 22.126], [2.72, 1.48, 18.136], [2.41, 6.903, 18.298], [5.855, 6.879, 18.012], [5.954, 0.356, 22.486], [2.46, 5.609, 22.498], [3.103, 6.869, 15.666], [5.568, 1.522, 17.85], [7.178, 3.672, 12.784], [2.458, 9.489, 21.009], [5.987, 4.482, 18.916], [7.956, 2.231, 17.516], [5.958, 5.609, 22.503], [9.386, 7.052, 18.225], [7.708, 8.375, 20.735], [-1.058, 10.141, 18.836], [7.358, 4.879, 14.462], [4.207, 3.125, 20.732], [-1.035, 5.61, 22.506], [0.704, 1.65, 22.118], [7.668, 4.951, 16.761], [2.168, 3.208, 17.341], [4.254, 0.14, 18.388], [7.734, 9.999, 16.424], [-1.041, 9.491, 21.011], [-1.048, 0.356, 22.486], [7.71, 6.908, 22.132], [7.607, 0.288, 18.15], [5.956, 4.243, 21.028], [9.488, 3.762, 14.801], [2.455, 2.798, 22.547], [-1.038, 8.054, 22.545], [0.742, 4.795, 16.955], [-1.056, 3.584, 16.946], [8.306, 6.778, 14.428], [5.316, 0.54, 14.812], [2.481, 3.32, 15.398], [9.607, 8.261, 13.967], [7.845, 1.244, 14.412], [5.962, 8.369, 15.422], [2.214, 4.836, 13.506]]}, "run_times": ["melt and quench of 2 cells with the learned potential PET-MAD, 64 runs (153 atoms): 2,117 to 4,718 s each on 4 vCPUs (AMD EPYC, Intel Xeon).", "r²SCAN relaxation, 128 runs (153 atoms): 93 to 873 s each on 16 vCPUs (AMD EPYC, Intel Xeon).", "HSE06 single point, 4 runs (153 atoms): 339 to 853 s each on 16 vCPUs (AMD EPYC, Intel Xeon)."]}